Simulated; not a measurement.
{"formula": "Au3In", "space_group": "Pmmn", "property": "surface energy and work function", "of": {"face": "(1 0 0)", "termination": "Au3In, with Au3In at 2.36 Å beneath it as cut"}, "method": {"name": "r²SCAN on a slab", "program": "dft", "known_error": "In our r²SCAN tests, work functions were 0.2 eV too low on average and up to 0.7 (37 faces of 16 crystals), and five elements' mean surface energies within 21% of measurement; compounds' are untested."}, "notes": ["The surface stress is rough: in our test on one face of a metal, it went from 0.8 to 1.9 N/m with the mesh and the thickness.", "The cut breaks 19.3 Au–Au (2.92 to 2.94 Å) and 19.3 Au–In (2.92 to 2.93 Å) bonds per nm², for the two new faces together.", "The slab is bare and stoichiometric. A learned potential (PET-OMat) chose its cut and starting positions, from which r²SCAN relaxed it. A reconstruction may have been missed, and no other thickness was tried.", "The values leave out spin–orbit coupling."], "caution": "The crystal's structure or ground state is in some doubt; see the notes after the results.", "values": {"surface_energy_J_per_m2": 0.8, "work_function_eV": 4.81, "tensile_surface_stress_averaged_over_directions_N_per_m": 3.7, "outer_atoms_move_out_from_slab_middle_A": {"Au": 0.0, "In": 0.23}}, "structure": {"origin_choice": 2, "cell": {"a": 4.729, "b": 6.001, "c": 5.186}, "sites": [["Au", "2a", 0.25, 0.25, 0.1626], ["Au", "4e", 0.25, 0.0017, 0.6658], ["In", "2b", 0.25, 0.75, 0.1702]], "relaxed_in": "r²SCAN", "starting_structure": "a measured one from the Crystallography Open Database", "slab": {"atoms": 24, "thickness_A": 14.2, "surface_cell": {"a": 5.19, "b": 6.0, "gamma": 90.0}}}, "ground_state": {"method": "r²SCAN", "program": "dft", "energy_above_hull_meV_per_atom": 1, "magnetic_order": "none"}, "notes_on_the_results": {"notes": ["The remaining notes are on the crystal's structure and ground state.", "Learned potentials relaxed some other structures of this formula and put them higher, and DFT didn't calculate them, so one may still be lower."]}, "run_times": {"this_property": ["The learned potential PET-OMat, first guess at the structure, which DFT may not use (8 atoms): 9 s on 4 vCPUs (AMD EPYC).", "The learned potential PET-OMat, screening and relaxations of candidate slabs, 3 runs (at most 112 atoms): from 23 s (1 face) to 3.9 min (12 faces) on 16 vCPUs (AMD EPYC), summing to 6.5 min.", "r²SCAN relaxation in a fixed cell, 6 runs (cell with vacuum): from 87 s (24 atoms, 42 k-points, 4 steps) to 39 min (48 atoms, 32 k-points, 7 steps) on 16 vCPUs (AMD EPYC), summing to 63 min.", "r²SCAN single point, 10 runs: from 11 s (8 atoms, 1,404 k-points) to 5.3 min (48 atoms, 72 k-points, cell with vacuum) on 16 vCPUs, summing to 15 min.", "Together these used 22 vCPU-hours.", "These runs were for 6 cuts of its faces together."]}}